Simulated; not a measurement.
{"formula": "NiTi3Sn2(PO4)6", "space_group": "R3", "property": "orbital make-up of the electronic states", "method": {"name": "r²SCAN+U (U = 2.4 eV on Ni and 1.4 eV on Ti), with Löwdin's projections of the states", "program": "our DFT code", "known_error": "In our tests on eleven compounds of Cr to Ni, VASP's U, which acts on other orbitals than our DFT code's, gave the d states 1 to 9 points more of the valence edge, in one made the lowest empty state another band's, and moved the d states' centre up by up to 0.4 eV and the anion's p down by up to 0.6 in the five where those were compared, while another choice of orbitals often changes a share by 10 to 60% of itself."}, "notes": ["Our DFT code projects the states on free atoms' orbitals, made orthogonal by Löwdin's method, and our own script averages over energy, so counts and shares are approximate.", "A shell's centre is the mean energy of the middle 80% of its filled states, over all its element's atoms, and its marks are the means around their 10% and 90% points. Its count includes its share of the bonds, so a formally empty shell has one too.", "What a shell has below the lowest energy that is counted, as in the 2s bands of N, O and F, is left out, so its count can be short.", "Energies are from the valence-band top, and states are counted down to −12 eV, or −17 for Sn 5s. A shell may have gaps between its marks, so its centre is a mean and needn't be a level. Weight in a distant band can pull a mark far out, and the centre too.", "The U lowers the filled states of the shell that it acts on and raises the empty ones, so these figures depend on its size.", "The shares of the highest filled and the lowest empty state are means over any states that are degenerate with them. Those within 0.3 eV can differ, since a flatter band nearby can outweigh that state.", "The rest of the states lies in shells that aren't named, such as most elements' outer s, or in no orbital, as between the atoms. Most metals' empty p shells aren't projected on, so their neighbours' counts and shares take in part of that weight.", "These states are calculated without spin–orbit coupling, which would split Sn 5p.", "The remaining notes are on the crystal's structure and ground state.", "In our tests on oxides of divalent Mn or Ni, the gap in r²SCAN with a U was mostly too narrow, by up to 1.8 eV.", "r²SCAN+U can choose the wrong magnetic order, or give one to a crystal that really has none."], "caution": "The crystal's structure or ground state is in some doubt; see the notes after the results.", "values": {"filled_shells": {"Ni 3d": {"electrons_per_atom": 8.2, "centre_eV": -1.96, "lower_mark_eV": -4.7, "upper_mark_eV": -0.3}, "Ti 3d": {"electrons_per_atom": 1.9, "centre_eV": -4.17, "lower_mark_eV": -7.4, "upper_mark_eV": -1.4}, "Sn 5s": {"electrons_per_atom": 1.8, "centre_eV": -2.85, "lower_mark_eV": -7.8, "upper_mark_eV": -0.1}, "Sn 5p": {"electrons_per_atom": 0.9, "centre_eV": -2.91, "lower_mark_eV": -6.9, "upper_mark_eV": -0.1}, "P 3p": {"electrons_per_atom": 1.0, "centre_eV": -5.37, "lower_mark_eV": -6.7, "upper_mark_eV": -2.5}, "O 2p": {"electrons_per_atom": 5.0, "centre_eV": -3.15, "lower_mark_eV": -6.7, "upper_mark_eV": -0.7}}, "shares_within_0.3_eV_of_the_valence_band_top_percent": {"O 2p": 64, "Sn 5s": 16, "Ni 3d": 11, "Sn 5p": 5, "Ti 3d": 1, "the rest": 2}, "shares_within_0.3_eV_of_the_conduction_band_bottom_percent": {"Ti 3d": 81, "O 2p": 12, "P 3p": 2, "Sn 5p": 1, "the rest": 4}, "shares_of_the_highest_filled_state_percent": {"O 2p": 80, "Ni 3d": 13, "Sn 5s": 3, "Sn 5p": 1, "Ti 3d": 1, "the rest": 2}, "shares_of_the_lowest_empty_state_percent": {"Ti 3d": 82, "O 2p": 10, "P 3p": 2, "Sn 5p": 1, "the rest": 4}, "other_spins_edge_below_the_valence_band_top_eV": 0.04, "other_spins_edge_above_the_conduction_band_bottom_eV": 0.0, "top_and_bottom_have_opposite_spins": true}, "structure": {"cell": {"a": 8.331, "c": 23.293}, "sites": [["Ni", "3a", 0, 0, 0.0078], ["Ti", "3a", 0, 0, 0.1949], ["Ti", "3a", 0, 0, 0.4967], ["Ti", "3a", 0, 0, 0.7035], ["Sn", "3a", 0, 0, 0.3338], ["Sn", "3a", 0, 0, 0.877], ["P", "9b", 0.0036, 0.29, 0.0984], ["P", "9b", 0.0523, 0.6715, 0.2675], ["O", "9b", -0.006, 0.8069, 0.5449], ["O", "9b", 0.0644, 0.213, 0.7492], ["O", "9b", -0.0112, 0.8181, 0.2607], ["O", "9b", 0.0887, 0.235, 0.051], ["O", "9b", 0.1788, 0.7281, 0.3195], ["O", "9b", 0.1619, 0.4619, 0.8211], ["O", "9b", 0.1345, 0.4921, 0.1155], ["O", "9b", 0.1883, 0.733, 0.6088]], "relaxed_in": "r²SCAN+U (U = 2.4 eV on Ni and 1.4 eV on Ti)", "starting_structure": "a calculated one from the Materials Project"}, "ground_state": {"method": "r²SCAN+U", "program": "our DFT code", "energy_above_hull_meV_per_atom": 4, "magnetic_order": "ferromagnetic", "kind_of_order_is_decided_in_this_method": false}, "notes_on_the_results": {"notes": ["The remaining notes are on the crystal's structure and ground state.", "The crystal's relaxation moved far from the starting structure.", "The lowest calculated mixture of competing phases rests on the fitted energy of Ni, with which that metal's compounds are usually off by 0.1 eV for each of its atoms, and seldom by over 0.3. Alloys and other metal-rich compounds of Ni are left out in r²SCAN+U, and one of them might lower the mixture.", "The magnetic order is undecided, since the lowest states are too close to rank with confidence. The spins lie 8.3 Å or more apart and hardly couple, so they would be paramagnetic at all but the lowest temperatures."]}, "run_times": {"this_property": ["Our DFT code, r²SCAN+U single point with density of states (36 atoms, 4×4×4 k-mesh, 8×8×8 k-mesh for the density of states, spin-polarised): 3.9 min on 16 vCPUs (AMD EPYC)."]}}